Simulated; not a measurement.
{"material": "Re(0001) on WO₂(111) (tugarinovite structure)", "family": "metal films on metallic oxides", "design": {"metal": "Re(0001)", "substrate": "WO2(111)"}, "interface": "Re(0001) on WO₂(111) (tugarinovite structure)", "metal_structure": "hcp", "model": "A clean film on a clean face, at 0 K. It is strained to a common cell with at least six of its atoms to a layer, and never to a smaller one or a multiple of that, even where the two lattices match, so it usually meets the face at many different sites. The work of adhesion is the work to part them, or twice the metal's surface energy if that is less. The contact angle follows from it by the Young–Dupré equation.", "method": "r²SCAN+rVV10 with PAW at 450 eV, in the DFT code. The learned potential PET-MAD searched for the face's reconstruction and the film's placing, and DFT relaxed the lowest that it found, with the ceramic's lower half held and the film's outer layers rigid. There is no dipole correction. Each material's crystal and surface energy, and an insulator's band edges, were calculated once beforehand, and aren't among this design's timed runs.", "check_against_measurements": {"summary": "No measurement of wetting was found for these crystals, so the values are unchecked. On insulating oxides and halides, the same method's changes were 0.73 J/m² off, against 0.84 for predicting none.", "properties": {}}, "known_limit": "There is no Hubbard U, and no spin unless the metal is a magnet, so the oxide's metal ions at the cut face may be poorly described.", "work_of_adhesion_J_per_m2": 2.85, "work_to_part_J_per_m2": 2.85, "work_to_part_before_sides_relax_J_per_m2": 4.54, "work_to_part_by_PET_MAD_J_per_m2": 2.66, "given_back_as_sides_relax_J_per_m2": {"film": 0.05, "ceramic": 1.64}, "contact_angle_degrees": 96, "metal_surface_energy_J_per_m2": 3.21, "ceramic_surface_energy_mean_of_both_faces_J_per_m2": 2.12, "first_layer_above_highest_ceramic_atom_angstrom": 2.05, "first_layer_to_nearest_ceramic_atom": {"Re–O": {"least_angstrom": 2.08, "mean_angstrom": 2.76, "film_atoms": 8, "film_atoms_near_the_least": 4, "near_means_within_angstrom": 0.35}, "Re–W": {"least_angstrom": 2.53, "mean_angstrom": 2.79, "film_atoms": 8, "film_atoms_near_the_least": 4, "near_means_within_angstrom": 0.35}}, "in_the_top_angstrom_of_a_cell_of_the_bare_face": "4 O and 4 W", "area_angstrom2": 54.8, "film_principal_strains": [0.0279, 0.0164], "angle_as_laid_between_film_shortest_in_plane_bond_and_face_shortest_repeat_degrees": 19.3, "k_mesh": [4, 4, 1], "crystals": ["WO₂ is indexed in P21/c, with a = 5.550 Å, b = 4.898 Å, c = 5.660 Å, β = 120.7°, as DFT relaxed it. It started from the Crystallography Open Database's entry 1548686, which PET-MAD relaxed first."], "structure_relaxed_by_PET_MAD": {"cell_angstrom": [[4.809, -5.628, 0.0], [4.935, 5.628, 0.0], [0.0, 0.0, 28.063]], "elements": ["O", "O", "O", "O", "W", "W", "W", "W", "O", "O", "O", "O", "O", "O", "O", "O", "W", "W", "W", "W", "O", "O", "O", "O", "O", "O", "O", "O", "W", "W", "W", "W", "O", "O", "O", "O", "O", "O", "O", "O", "W", "W", "W", "W", "O", "O", "O", "O", "Re", "Re", "Re", "Re", "Re", "Re", "Re", "Re", "Re", "Re", "Re", "Re", "Re", "Re", "Re", "Re", "Re", "Re", "Re", "Re", "Re", "Re", "Re", "Re", "Re", "Re", "Re", "Re", "Re", "Re", "Re", "Re"], "positions_angstrom": [[8.43, -0.699, 5.549], [3.389, -3.56, 5.564], [3.521, 2.127, 5.54], [3.635, -0.738, 5.5], [7.28, 0.528, 6.347], [4.581, -2.33, 6.296], [4.653, 3.402, 6.317], [2.529, 0.549, 6.277], [5.902, 1.89, 6.783], [6.012, -0.975, 6.818], [1.217, -0.932, 6.73], [5.84, -3.805, 6.776], [3.616, -1.861, 7.881], [3.498, 0.993, 7.881], [8.269, 0.96, 7.936], [3.657, 3.821, 7.915], [2.306, -0.548, 8.442], [4.844, 2.312, 8.478], [4.74, -3.424, 8.479], [7.073, -0.562, 8.521], [1.027, 0.608, 9.221], [6.224, 3.53, 9.251], [5.995, -2.226, 9.259], [5.734, 0.668, 9.335], [3.771, 2.298, 10.247], [8.182, -0.532, 10.236], [3.335, -0.544, 10.234], [3.673, -3.356, 10.25], [7.139, -2.173, 11.112], [4.679, -5.01, 11.037], [4.717, 0.62, 11.098], [2.292, -2.159, 11.122], [5.834, -0.886, 11.472], [6.023, -3.745, 11.557], [6.082, 1.903, 11.6], [0.969, -0.881, 11.473], [8.481, 0.972, 12.64], [3.332, -1.753, 12.754], [8.199, -1.766, 12.738], [3.574, 0.996, 12.667], [7.109, 2.29, 13.428], [4.505, -0.474, 13.755], [4.562, 5.126, 13.75], [7.029, -3.336, 13.462], [5.764, 3.592, 13.859], [5.984, 0.764, 13.923], [1.095, 0.759, 13.914], [5.69, -2.02, 13.856], [13.218, 2.136, 15.982], [15.657, 0.724, 15.997], [10.781, 0.724, 15.994], [13.145, -0.68, 16.032], [10.811, 3.558, 15.939], [13.215, 4.951, 16.019], [10.756, -2.073, 15.939], [13.159, -3.49, 15.998], [11.609, 2.122, 18.054], [14.014, 0.7, 18.114], [9.142, 0.697, 18.113], [11.528, -0.698, 18.118], [13.998, -2.102, 18.093], [11.59, 4.929, 18.121], [14.06, 3.526, 18.086], [11.544, -3.505, 18.06], [13.218, 2.118, 20.338], [15.638, 0.711, 20.338], [10.766, 0.711, 20.338], [13.186, -0.696, 20.338], [10.798, 3.525, 20.338], [13.25, 4.932, 20.338], [10.734, -2.103, 20.338], [13.154, -3.51, 20.338], [11.594, 2.118, 22.563], [14.014, 0.711, 22.563], [9.142, 0.711, 22.563], [11.562, -0.696, 22.563], [13.982, -2.103, 22.563], [11.626, 4.932, 22.563], [14.046, 3.525, 22.563], [11.531, -3.51, 22.563]]}, "structure_relaxed_by_DFT": {"cell_angstrom": [[4.809, -5.628, 0.0], [4.935, 5.628, 0.0], [0.0, 0.0, 28.063]], "elements": ["O", "O", "O", "O", "W", "W", "W", "W", "O", "O", "O", "O", "O", "O", "O", "O", "W", "W", "W", "W", "O", "O", "O", "O", "O", "O", "O", "O", "W", "W", "W", "W", "O", "O", "O", "O", "O", "O", "O", "O", "W", "W", "W", "W", "O", "O", "O", "O", "Re", "Re", "Re", "Re", "Re", "Re", "Re", "Re", "Re", "Re", "Re", "Re", "Re", "Re", "Re", "Re", "Re", "Re", "Re", "Re", "Re", "Re", "Re", "Re", "Re", "Re", "Re", "Re", "Re", "Re", "Re", "Re"], "positions_angstrom": [[8.43, -0.699, 5.549], [3.389, -3.56, 5.564], [3.521, 2.127, 5.54], [3.635, -0.738, 5.5], [7.28, 0.528, 6.347], [4.581, -2.33, 6.296], [4.653, 3.402, 6.317], [2.529, 0.549, 6.277], [5.902, 1.89, 6.783], [6.012, -0.975, 6.818], [1.217, -0.932, 6.73], [5.84, -3.805, 6.776], [3.616, -1.861, 7.881], [3.498, 0.993, 7.881], [8.269, 0.96, 7.936], [3.657, 3.821, 7.915], [2.306, -0.548, 8.442], [4.844, 2.312, 8.478], [4.74, -3.424, 8.479], [7.073, -0.562, 8.521], [1.027, 0.608, 9.221], [6.224, 3.53, 9.251], [5.995, -2.226, 9.259], [5.734, 0.668, 9.335], [3.75, 2.325, 10.258], [8.214, -0.495, 10.238], [3.356, -0.51, 10.241], [3.657, -3.319, 10.261], [7.127, -2.16, 11.083], [4.68, -4.994, 11.037], [4.716, 0.64, 11.091], [2.289, -2.148, 11.106], [5.859, -0.865, 11.454], [6.008, -3.718, 11.517], [6.078, 1.923, 11.58], [1.005, -0.865, 11.462], [8.459, 0.949, 12.657], [3.332, -1.787, 12.779], [8.196, -1.798, 12.754], [3.564, 0.963, 12.699], [7.12, 2.248, 13.48], [4.499, -0.515, 13.752], [4.558, 5.097, 13.727], [7.06, -3.376, 13.542], [5.788, 3.589, 13.85], [5.947, 0.745, 13.927], [1.068, 0.741, 13.907], [5.726, -2.026, 13.856], [13.196, 2.162, 15.934], [15.639, 0.743, 16.002], [10.755, 0.74, 15.988], [13.128, -0.648, 16.023], [10.753, 3.57, 15.947], [13.195, 4.976, 16.006], [10.701, -2.062, 15.939], [13.138, -3.463, 15.945], [11.586, 2.153, 18.031], [13.989, 0.732, 18.072], [9.113, 0.731, 18.064], [11.506, -0.667, 18.093], [13.961, -2.063, 18.065], [11.572, 4.959, 18.094], [14.024, 3.566, 18.058], [11.52, -3.471, 18.039], [13.192, 2.163, 20.322], [15.612, 0.756, 20.322], [10.74, 0.756, 20.322], [13.16, -0.651, 20.322], [10.772, 3.57, 20.322], [13.223, 4.977, 20.322], [10.708, -2.058, 20.322], [13.128, -3.465, 20.322], [11.568, 2.163, 22.547], [13.988, 0.756, 22.547], [9.116, 0.756, 22.547], [11.536, -0.651, 22.547], [13.956, -2.058, 22.547], [11.599, 4.977, 22.547], [14.019, 3.57, 22.547], [11.504, -3.465, 22.547]]}, "run_times": ["search of a film's placings with PET-MAD (80 atoms): 90 s on 16 vCPUs (AMD EPYC).", "r²SCAN+rVV10 relaxation of a slab, 5 runs (32 to 80 atoms): 72 to 517 s each on 16 vCPUs (AMD EPYC, Intel Xeon)."]}